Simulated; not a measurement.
{"formula": "ScNi12B6", "space_group": "R-3m", "property": "Bader charges", "method": {"name": "r²SCAN, with Bader's analysis of the density", "program": "our DFT code", "known_error": "In our tests on over 100 crystals, our DFT code's and VASP's mean charges of an element differed by 0.01 e in the median, and by about 0.3 e at most, in perchlorates, where our DFT code's match a calculation with all the electrons."}, "notes": ["Sites are numbered by element in the order of the structure's list, and are given only where an element's atoms differ by 0.05 e or more.", "A Bader charge is not an oxidation state: in a salt it's usually smaller, and in an alloy it also counts how the atoms share the space.", "Our own script averages the atoms' charges, and gives any maximum of the density on a bond between two like atoms of a non-metal or metalloid to those atoms.", "Electrons between the atoms, as in an electride, count as an atom's unless the density has a maximum there."], "structure": {"cell": {"a": 9.378, "c": 7.239}, "sites": [["Sc", "3a", 0, 0, 0], ["Ni", "18g", 0.3704, 0, 0.5], ["Ni", "18h", 0.0879, 0.9121, 0.3611], ["B", "18h", 0.1468, 0.8532, 0.6154]], "relaxed_in": "r²SCAN", "starting_structure": "a calculated one from the Alexandria database"}, "values": {"mean_charges_e": {"Sc": 1.75, "Ni": -0.02, "B": -0.26}, "charges_of_unlike_sites_e": {"Ni1": -0.05, "Ni2": 0.02}, "mean_basin_volumes_Å3": {"Sc": 11.7, "Ni": 10.5, "B": 7.8}}, "ground_state": {"method": "r²SCAN", "program": "our DFT code", "energy_above_hull_meV_per_atom": 20, "magnetic_order": "none"}, "run_times": {"this_property": ["Our DFT code, r²SCAN single point with Bader charges (19 atoms, 540 k-points): 40 s on 16 vCPUs (Intel Xeon)."]}}